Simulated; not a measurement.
{"formula": "AgGaSnTe4", "space_group": "I-4", "property": "piezoelectric response", "method": {"name": "r²SCAN+rVV10, from the Berry phases and stresses of strained cells, the Born charges and the vibrations at Γ, at 0 K, with the response to a field in r²SCAN", "program": "dft", "known_error": "In our tests of r²SCAN on three crystals like wurtzite, d₃₃ was 2 to 20% from the measured one, and a soft crystal's coefficients, or those whose electrons' and atoms' parts largely cancel, can be much further off."}, "notes": ["The coefficients are the independent ones of one domain, in Voigt's notation, with x along a and y in the plane of a and b. e is for a held strain, and d for a free crystal. Both change sign in the inverted crystal.", "The values leave out spin–orbit coupling.", "The remaining notes are on the crystal's structure and ground state.", "r²SCAN+rVV10 puts Cu's and Ag's filled d levels too high, so such a compound's gap is typically 0.6 to 1.1 eV too narrow, and can close.", "With spin–orbit coupling a gap in r²SCAN+rVV10 is usually too narrow, so it needn't be nearer the real one than the gap without."], "structure": {"cell": {"a": 6.221, "c": 11.883}, "sites": [["Ag", "2a", 0, 0, 0], ["Ga", "2c", 0, 0.5, 0.25], ["Sn", "2b", 0, 0, 0.5], ["Te", "8g", 0.2374, 0.2626, 0.6422]], "relaxed_in": "r²SCAN+rVV10", "starting_structure": "a guess, made by putting other elements into another crystal's structure, and relaxing or resizing it with learned potentials"}, "values": {"largest_longitudinal_e_C_per_m2": 0.18, "largest_longitudinal_d_pC_per_N": 5.3, "largest_shear_d_pC_per_N": 16.6, "size_of_hydrostatic_d_pC_per_N": 0.0, "largest_longitudinal_g_mV_m_per_N": 45.3, "largest_thickness_coupling_k2_percent": 0.5, "largest_shear_thickness_coupling_k2_percent": 1.4, "largest_clamped_film_e31f_C_per_m2": 0.23, "largest_harvesting_figure_GPa": 0.42, "e_C_per_m2": {"e14": 0.08, "e15": 0.1, "e31": 0.14, "e36": 0.18}, "d_pC_per_N": {"d14": 3.5, "d15": 4.2, "d31": 6.5, "d36": 10.4}, "elastic_constants_GPa": {"C11": 42.3, "C12": 19.0, "C13": 27.1, "C33": 46.5, "C44": 23.2, "C66": 18.6, "C16": -1.0}}, "ground_state": {"method": "r²SCAN+rVV10", "program": "dft", "energy_above_hull_meV_per_atom": 11, "magnetic_order": "none"}, "notes_on_the_results": {"notes": ["The longitudinal e is largest in size along (x, y, z) = (−0.31, 0.75, 0.58), at −0.18 C/m². Of that, +0.28 comes from the electrons with the atoms held, and −0.46 from the atoms' shifts.", "A plate's most nearly longitudinal thickness vibration has a coupling k² of up to 0.5%, with the plate's normal along (x, y, z) = (−0.30, 0.80, 0.52). Along it, the static permittivity with the cell held is 12.9, and the stiffness against stretching is 56 GPa. A shear thickness vibration's k² is up to 1.4%, with the normal along (x, y, z) = (0.32, 0.68, 0.66). Its motion is along (x, y, z) = (0.93, −0.35, −0.13), with an e of 0.17 C/m² in size and a stiffness at zero field of 17.9 GPa. The static permittivity along that normal is 13.2.", "In a film that its substrate holds in the plane, the transverse coefficient e₃₁,f, which is the charge on its faces for a stretch in the plane, is up to 0.23 C/m² in size, with the film's normal along c. With that normal, e₃₁,f is −0.23 C/m² for a stretch along (x, y, z) = (−0.44, 0.90, 0.00), against +0.23 for one across that. Of the −0.23, +0.28 comes from the electrons with the atoms held, and −0.51 from the atoms' shifts, to which the vibration at 169 cm⁻¹ (60% Ga and 39% Te, by kinetic energy) gives −0.33. The harvesting figure e₃₁,f²/ε is up to 0.42 GPa, with the normal along c, where the film's relative permittivity is 14.0.", "In size, the largest longitudinal d is 5.3 pC/N, along (x, y, z) = (−0.27, 0.77, 0.58). The largest voltage coefficient g of a plate with electrodes on its faces, which is d over the free crystal's permittivity, both along its normal, is 45.3 mV m/N, along (x, y, z) = (−0.28, 0.78, 0.56). The largest shear coefficient of any cut is 16.6 pC/N in size, with the field along c, and the shear in the plane normal to the field. The crystal isn't polar, so an equal pressure on all sides gives no polarisation."]}, "run_times": {"this_property": ["r²SCAN+rVV10 finite-difference Γ-point phonons with their ground state (7 atoms, 5×5×5 k-mesh): 67 s on 16 vCPUs (AMD EPYC).", "r²SCAN DFPT permittivity and Born charges with their ground state (7 atoms, 5×5×5 k-mesh, 7×7×7 k-mesh for the density and further k-points of its own for the field's response): 85 s on 16 vCPUs (AMD EPYC).", "r²SCAN+rVV10 single point with Berry-phase polarisation, 3 runs (7 atoms, 6×6×6 k-mesh): 22 to 35 s each on 4 vCPUs (AMD EPYC), summing to 92 s.", "r²SCAN+rVV10 single point with Berry-phase polarisation, 2 runs (7 atoms, 6×6×6 k-mesh): 15 to 20 s each on 16 vCPUs (AMD EPYC).", "Together these used 56 vCPU-minutes."]}}